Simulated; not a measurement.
{"material": "amorphous La₀.₅Si₀.₅O₁.₀₇N₀.₄₆ on GaN", "family": "amorphous insulators on GaN and silicon carbide", "design": {"channel": "GaN", "host": "La", "guest": "Si", "share": 0.5, "nitrogen": 0.3}, "what": "band alignment of amorphous La₀.₅Si₀.₅O₁.₀₇N₀.₄₆ on GaN(0001)", "method": "The line-up is the mean of 10 stacks in r²SCAN, and the insulator's edges are the median of 6 vibrating cells in dielectric-dependent PBE0. All were quenched with the learned potential PET-MAD. The channel's edges are HSE06's, with spin–orbit coupling. The code is our DFT code, but for the channel's lattice and spin–orbit shift and the permittivity, which are VASP's. The interfaces are abrupt, with no interlayer. A stack has a gap if r²SCAN gives it over 0.3 eV at its one k-point. The others are averaged in, and the barriers are unsound if they are the majority. The optical permittivity is from r²SCAN in VASP.", "check_against_measurements": {"summary": "Barriers for holes were compared with 18 photoemission values from three groups, mostly of simple oxides on GaN. A change of insulator within one group's values was 0.63 eV off, against 1.03 eV for predicting no change, but among the metal oxides alone it was hardly better than predicting no change. Barriers for electrons failed the same check (1.6 eV off, no better than no change), and oxynitrides, the interface's own dipole and the other properties are unchecked.", "properties": {"barrier for holes": {"bar": "missed, with an error in a change of 0.63 eV, where 0.5 was allowed and predicting no change gives 1.03", "least_change_taken_as_resolved": "0.65 eV"}}, "failed": {"barrier for electrons": "an error in a change of 1.63 eV, against a bar of 0.50 and 1.60 for predicting no change"}}, "known_limit": "Against 12 measured cases on GaN and SiC, ten of this method's conduction edges were within about 0.8 eV, as often high as low. MgO's was about 3 eV too low, and that of an oxide of Al and Ti 1.5 eV too high. So a change in the barrier for electrons between insulators was no better than predicting none.", "caveats": ["By our own rule, a cell is partly crystallised if its cations' strongest Bragg peak is over half a perfect crystal's. Glassy ones have 0.15 to 0.4 of it, and some lie between.", "The hybrid's gaps of these glasses can miss those of real films by about 2 eV either way. Silica's is 9.9 eV against a measured 8.9 (Afanas'ev and Stesmans, 2000), and MgO's barriers on GaN are 2.3 eV for holes and 0.1 for electrons, against a measured 1.2 and 2.8 (Supardan and colleagues, 2019)."], "against_photoemission": "This very pair wasn't compared. In the check's La₂O₃ on GaN, the barrier for holes is 0.97 eV below one group's measured value. In the check's SiO₂ on GaN, the barrier for holes is within 0.1 eV of the median of 2 series of measurements (whose values span 1.2 eV). Nitrogen moves the valence edge, and this design may miss by another amount.", "percent_of_stacks_with_a_gap": 90.0, "channel_gap_ev": 3.154, "values": {"electron_barrier_ev": 1.754, "hole_barrier_ev": 0.057, "insulator_gap_ev": 4.966, "density_g_cm3": 4.672, "optical_permittivity": 3.77}, "standard_errors_of_sampling": {"electron_barrier_ev": 0.181, "hole_barrier_ev": 0.187, "insulator_gap_ev": 0.144, "density_g_cm3": 0.046, "optical_permittivity": 0.033}, "partly_crystallised_but_counted_with_the_rest": {"stacks": "0 of 10", "cells_of_the_glass": "0 of 6"}, "definitions": "The barrier for holes is the channel's valence edge less the insulator's, and that for electrons is the insulator's conduction edge less the channel's. By our own rule, the glass's valence edge passes over one filled level for every 20 anions, which in oxides usually puts it 0.2 to 0.7 eV under the highest, and with nitrogen can put it further. Its conduction edge passes over up to as many empty levels that are spread over fewer than ten atoms.", "run_times": ["r²SCAN and HSE06 on the channel's crystal in our DFT code (4 atoms): 11 s on 16 vCPUs (Intel Xeon).", "melt, quench and vibrations of the glass with PET-MAD, 6 runs (106 atoms): 1,313 to 2,566 s each on 4 vCPUs (AMD EPYC, Intel Xeon).", "r²SCAN relaxation of the glass in our DFT code, 6 runs (106 atoms): 269 to 445 s each on 16 vCPUs (AMD EPYC, Intel Xeon).", "levels of the glass in our DFT code, once with HSE06 and twice with dielectric-dependent PBE0, 6 runs (106 atoms): 243 to 500 s each on 16 vCPUs (AMD EPYC, Intel Xeon).", "melt and quench of the insulator on the channel with PET-MAD, 10 runs (287 atoms): 1,179 to 2,441 s each on 16 vCPUs (AMD EPYC).", "r²SCAN relaxation of the stack in our DFT code, 10 runs (377 atoms): 474 to 2,913 s each on 16 vCPUs (AMD EPYC, Intel Xeon)."]}